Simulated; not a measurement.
{"formula": "Ni2PtAl", "space_group": "P4/mmm", "property": "optical response and colour of a metal", "method": {"name": "r²SCAN", "program": "dft", "known_error": "In our tests on 21 metals, its reflectance near 633 nm missed the measured one by 4 percentage points in the median, but by 19 to 28 in copper, TiN and AuAl₂, and in an earlier test by 38 in VN."}, "notes": ["The spectrum is that of independent particles, without local fields or spin–orbit coupling. The free electrons' damping isn't calculated, but taken as 0.1 eV. The transitions between bands are smeared by 0.1 eV, and their lifetimes, which would smooth peaks and dips, are left out.", "A reflectance is a flat surface's at normal incidence, and the colour is that of its mirror reflection in daylight. They and ε are means over polarisations. The film is free-standing and has that mean ε, and the sunlight is AM1.5G. The sphere is far smaller than the wavelength, and a value for a range is a mean over photon energy.", "These are the figures of the magnetic order that is given, and can change much with that order. The plasma energy and colour can be far off if the moments are false.", "The lowest plasmon is taken as the first energy at which ε₁ rises through zero with an ε₂ under 2, or under 5 if that zero is sharp. The strongest peak of energy loss can lie far higher. Over 8 eV ε₁ often grazes zero, so the plasmon can be many eV wide, and another zero could have counted. Its energy hasn't been tested against measurement.", "The remaining notes are on the crystal's structure and ground state.", "r²SCAN can give a metal moments that are too large, or that the real one lacks, and can choose the wrong order."], "structure": {"cell": {"a": 3.629, "c": 3.74}, "sites": [["Ni", "2e", 0, 0.5, 0.5], ["Pt", "1a", 0, 0, 0], ["Al", "1c", 0.5, 0.5, 0]], "relaxed_in": "r²SCAN", "starting_structure": "a calculated one from the Alexandria database"}, "values": {"unscreened_plasma_energy_of_free_electrons_eV": 4.32, "least_unscreened_plasma_energy_over_polarisations_eV": 4.05, "polarisation_of_plasmon_and_onset": "none, as they are those of the mean ε", "lowest_plasmon_eV": 18.91, "interband_onset_eV": null, "reflectance_percent": {"450 nm": 62, "550 nm": 65, "633 nm": 65, "650 nm": 66}, "permittivity_at_633_nm": {"ε1": -8.4, "ε2": 31}, "interband_ε2": {"0.5 eV": 21, "0.75 eV": 39, "1 eV": 53, "1.25 eV": 43, "1.5 eV": 40, "2 eV": 29, "3 eV": 12, "5 eV": 6.1}, "plasmonic_quality_−ε1/ε2_at_633_nm": 0.27, "colour_CIELAB": {"L*": 84, "a*": -1, "b*": 2, "C*": 2}, "sunlight_absorbed_by_an_opaque_piece_percent": 36, "daylight_through_a_10_nm_film_percent": 16, "width_of_hyperbolic_range_eV": 0.0, "absorption_of_a_small_sphere_in_water_um2_per_um3": {"400 to 700 nm": 14, "700 to 1350 nm": 3.2}, "mean_interband_ε2_from_800_to_2500_nm": 41}, "ground_state": {"method": "r²SCAN", "program": "dft", "energy_above_hull_meV_per_atom": 0, "magnetic_order": "ferromagnetic"}, "notes_on_the_results": {"notes": ["The free electrons' plasma energy is 4.32 eV (4.4 across c and 4.1 along c). The mean ε₁ first rises through zero at 0.57 eV, but with an ε₂ of 33 that is too damped to count as a plasmon. The lowest zero that is sharp, or has little loss, is the plasmon at 18.91 eV.", "Up to 8 eV, the mean ε₂ of the transitions between bands has a local peak of 53 at 1.0 eV. It is already over 1 at 0.3 eV, the lowest energy that is looked at, so no onset is given. A clear window, in which it stays under 1 just above the plasmon, is looked for only where the plasmon lies under 5 eV.", "The absorption of a small sphere of it in water has no strong, clear peak between 0.5 and 5 eV, but rises to 71 μm² per μm³ by 5 eV. The sphere's plasmon needs ε₁ near −3.5 and a small ε₂.", "From 6.03 eV to 7.66 eV, ε₁ is negative for one polarisation and positive for another, and that is the widest of several such stretches. But to count as hyperbolic it has to be larger in size than ε₂ in both, and no such range is 0.05 eV wide. Within that stretch it comes nearest at 7.28 eV, where ε is −1.2 + 5.6i across c and 1.0 + 5.2i along c."]}, "run_times": {"this_property": ["r²SCAN single point with independent-particle optics (4 atoms, 4,056 k-points, 2,028-point k-mesh for the optics, 63 bands, k·p interpolation between the k-points, spin-polarised): 1.9 min on 4 vCPUs (AMD EPYC)."]}}